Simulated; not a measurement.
{"formula": "Na3Ca2TaS6", "space_group": "C2/m", "property": "relaxed structure and formation energy", "method": {"name": "r²SCAN", "program": "dft", "known_error": "On compounds other than oxides and halides in our tests, it missed measured formation enthalpies by 0.06 eV per atom and volumes by 1.6% on average. Its competing phases and elements may have used any of our builds. Put on one zero, their energies agreed within 0.13 meV per atom in nine of ten, but about one magnetic run in fifty ended in another state."}, "notes": ["A learned potential took the relaxation's first steps, and DFT finished it. No distortion of lower symmetry was looked for, except any that an order of spins or orbitals brings, so the crystal may be unstable against one.", "The values with spin–orbit coupling rest on a further run, with no atom moved. All the others leave it out.", "The hull is built from a list of measured and predicted phases of these elements, in the same method. Most of those were relaxed by a learned potential and then loosely by DFT, which in a few left the potential's cell as it was.", "In our tests the cohesive energies of 22 transition metals missed by 0.4 eV per atom on average, and a compound carries its elements' errors in proportion.", "A label such as Na1 counts that element's sites, in the structure's order.", "The formation energy is relative to bcc Na, fcc Ca, bcc Ta and orthorhombic S₈.", "Our list of phases has no other structure of this formula, so none was compared.", "The gap in r²SCAN is typically 20 to 30% too narrow, by our tests."], "structure": {"cell": {"a": 6.781, "b": 11.745, "c": 6.913, "beta": 109.35}, "sites": [["Na", "2a", 0, 0, 0], ["Na", "4g", 0, 0.3312, 0], ["Ca", "4h", 0, 0.1667, 0.5], ["Ta", "2d", 0, 0.5, 0.5], ["S", "4i", 0.2764, 0, 0.7192], ["S", "8j", 0.2241, 0.3504, 0.7232]], "relaxed_in": "r²SCAN", "before_relaxation": {"source": "a calculated one from the Alexandria database", "space_group": "C2/m", "cell": {"a": 6.809, "b": 11.799, "c": 6.981, "beta": 109.28}, "sites": [["Na", "2a", 0, 0, 0], ["Na", "4g", 0, 0.3319, 0], ["Ca", "4h", 0, 0.1667, 0.5], ["Ta", "2d", 0, 0.5, 0.5], ["S", "4i", 0.2759, 0, 0.7175], ["S", "8j", 0.2237, 0.3504, 0.7221]]}}, "values": {"formation_energy_eV_per_atom": -1.706, "energy_above_hull_meV_per_atom": 17, "cohesive_energy_eV_per_atom": 4.46, "band_gap_eV": 1.84, "gap_is_direct": false, "least_direct_gap_eV": 2.04, "density_g_per_cm3": 3.34, "volume_Å3_per_atom": 21.64, "magnetic_order": "none", "formation_energy_with_spin_orbit_eV_per_atom": -1.705, "band_gap_with_spin_orbit_eV": 1.76, "least_direct_gap_with_spin_orbit_eV": 1.93, "dimensions_of_bonding": 3, "is_polar": false, "nearest_neighbours_Å": {"Ta–S": 2.47, "Ca–S": 2.79, "Na–S": 2.81}, "neighbours": {"Na1": "6 S (4 at 2.81 and 2 at 3.11 Å) [NaS₆ octahedron, uneven bonds, angles 78 to 102°]", "Na2": "6 S (2 at 2.82, 2 at 2.84 and 2 at 3.06 Å) [NaS₆ octahedron, angles 76 to 97°]", "Ca": "6 S (4 at 2.79 and 2 at 2.80 Å) [CaS₆ octahedron, angles 78 to 96°]", "Ta": "6 S (2 at 2.47 and 4 at 2.50 Å) [TaS₆ octahedron]", "S1": "1 Ta at 2.47 Å, 2 Ca at 2.79 Å and 3 Na (2 at 2.84 and 1 at 3.11 Å)", "S2": "1 Ta at 2.50 Å, 2 Ca at 2.79 and 2.80 Å and 3 Na (1 at 2.81, 1 at 2.82 and 1 at 3.06 Å)"}, "shortest_distances_of_other_pairs_Å": {"Na–Na": 3.89, "Ca–Ca": 3.91, "Ca–Ta": 3.91, "Na–Ta": 3.96, "Na–Ca": 3.96}, "lowest_mixture_of_other_formulas": [{"formula": "Na3TaS4", "space_group": "Fdd2", "share_of_atoms": 0.667, "formation_energy_eV_per_atom": -1.355, "structure_is_from": "the Materials Project"}, {"formula": "CaS", "space_group": "Fm-3m", "share_of_atoms": 0.333, "formation_energy_eV_per_atom": -2.461, "structure_is_from": "the Materials Project"}], "energy_above_that_mixture_meV_per_atom": 17}, "notes_on_the_results": {"notes": ["Through its 6 S, each Na shares edges with 6 Na, 4 Ca and 2 Ta, and corners with 4 Ca and 2 Ta. Through its 6 S, Ca shares edges with 6 Na, 3 Ca and 3 Ta, and corners with 6 Na. Through its 6 S, Ta shares edges with 6 Na and 6 Ca, and corners with 6 Na.", "No moments survive from a start with parallel spins.", "The band gap is indirect, from Γ to the zone-boundary point k = (0.5, 0.5, −0.5). The least direct gap lies at Γ. Here k is in the reciprocal axes of the conventional cell."]}, "run_times": {"relaxation_and_ground_state": ["The learned potential PET-MAD, first guess at the structure, which DFT may not use (12 atoms): 9 s on 4 vCPUs (AMD EPYC).", "r²SCAN single point, 3 runs (12 atoms): from 6 s (3×3×3 k-mesh) to 31 s (180 k-points) on 4 vCPUs (Intel Xeon), summing to 55 s.", "r²SCAN relaxation (12 atoms, 36 k-points, 4 steps): 23 s on 4 vCPUs (Intel Xeon).", "r²SCAN single point with band energies (12 atoms, 36 k-points, bands at 68 k-points): 7 s on 16 vCPUs (Intel Xeon).", "r²SCAN single point with band energies (12 atoms, 36 k-points, bands at 18 k-points): 11 s on 4 vCPUs (Intel Xeon).", "r²SCAN+SOC single point with band energies (12 atoms, 3×3×3 k-mesh, bands at 11 k-points): 9 s on 16 vCPUs (Intel Xeon).", "Together these used 11 vCPU-minutes."]}}